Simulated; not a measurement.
{"formula": "Mg2Pt3O8", "space_group": "C2/m", "property": "point defect", "of": {"defect": "interstitial O"}, "method": {"name": "r²SCAN supercell at one k-point, searched from several starting structures in PBEsol, corrected for its size, and set against HSE06's band edges", "program": "VASP 6.6.1, with our DFT code for the band edges and the permittivity, and pydefect 0.10.1 for the correction"}, "notes": ["Charges from 0 to −2 were calculated, in a supercell of 78 atoms whose images lie 9.6 Å apart. There, at one mean-value k-point, away from Γ, VASP relaxed nine defect structures with PBEsol, and then, with r²SCAN, the best at each charge that the defect held. A relaxation stops, often at its first step in the second functional, once it is predicted to gain under 4 meV more in the first or 8 meV in the second, and that gain is counted. One that runs out of steps may have up to 50 meV left. The size correction (after Kumagai and Oba) uses a static permittivity of 7.3 to 10.3 by axis.", "The remaining notes are on the crystal's structure and ground state.", "In our tests on compounds of Rh, Ir, Pd, Pt or Au with oxygen or a halogen, the gap in r²SCAN was typically 30 to 50% narrower than HSE06's, which may itself be too wide."], "caution": "Some of these results are doubtful; see the notes after them.", "values": {"host_band_gap_eV": 3.04, "stable_charges": [0, -1], "further_charges_may_be_stable": true, "transition_levels": [{"charges": "0/-1", "above_valence_band_eV": 2.96, "below_conduction_band_eV": 0.08}], "formation_energy_with_fermi_level_at_valence_band_top_eV": {"0": 2.1, "-1": 5.06, "-2": 8.15}, "formation_energy_with_fermi_level_in_mid_gap_eV": 2.1, "growth_for_these_energies": {"chemical_potentials_from_elements_at_0_K_eV": {"O": -0.38}, "in_equilibrium_with": ["the phases into which the crystal would decompose, in its place", "solid PtO₂ from the Materials Project", "solid Mg₂PtO₄ (structure by analogy)", "solid MgPt₃O₆ from the Materials Project"]}, "unpaired_electrons": {"0": 0, "-1": 1}}, "structure": {"cell": {"a": 9.634, "b": 6.03, "c": 5.297, "beta": 100.75}, "sites": [["Mg", "4i", 0.2976, 0, 0.9202], ["Pt", "2a", 0, 0, 0], ["Pt", "4h", 0, 0.2516, 0.5], ["O", "4i", 0.1046, 0, 0.3645], ["O", "4i", 0.3961, 0, 0.6274], ["O", "8j", 0.1224, 0.2276, 0.8574]], "relaxed_in": "r²SCAN", "starting_structure": "a calculated one from the Alexandria database"}, "ground_state": {"method": "r²SCAN", "program": "our DFT code", "energy_above_hull_meV_per_atom": 35, "magnetic_order": "none"}, "notes_on_the_results": {"notes": ["Aligned by the mean electrostatic potential, HSE06's valence-band top lies 0.91 eV below r²SCAN's, and its conduction-band bottom 0.44 eV above r²SCAN's, whose gap is 1.69 eV with the supercell's settings. These values leave out spin–orbit coupling, which widens the ground state's gap by 0.04 eV. Unless it is said below, a deep level stays put while those edges move, so its depth changes by that edge's shift.", "At a charge of −1, with one unpaired electron and 66% of the atoms' spin on one O, it has 2 O at 1.98 to 2.02 Å and 2 Mg at 2.03 to 2.06 Å. At a charge of 0, it has 1 O at 1.43 Å.", "By these energies the crystal can't form from O₂ at 1000 K and 1 bar (−1.10 eV for O), so, of the growths that its competing phases allow, the one that needs the least of that gas is taken, whether or not it is the best. These energies put the crystal 35 meV per atom above its competing phases of other formulas, so it is taken as level with them, which narrows the chemical potentials' range or fixes them. From its element at 0 K, whatever else that would form, it costs 0.38 eV less.", "No run was made at a positive charge, since the search stops where PBEsol shows no level of the defect's own for more holes, so such a state isn't ruled out. Not every starting structure settled in the search for a distortion that traps a hole at a charge of −2, so a lower state at a charge of −1 may have been missed.", "At a charge of −2, where it isn't stable, the last carriers may be the band's own, which only so small a cell holds near the defect. The level (0/−1) lies inside r²SCAN's own conduction band, and would leave the gap if it moved with that edge to HSE06's. The level (0/−1) lies so near the conduction-band bottom that the charge −1 may not be stable. By this method, the last electron at a charge of −1 is bound hardly more deeply, if at all, than one that traps itself in the perfect crystal, which gains 0.55 eV with its self-interaction avoided. So it may belong or pass to the host, and that charge may not be stable. Each charge's spin was chosen at a k-point that splits degenerate levels, and in PBEsol unless another came close there, so a higher one may be the true one. Only its likeliest places were calculated, so a lower one may have been missed. Only the nearest neighbours are listed, so longer bonds may be left out. In such a compound of Pt, HSE06's gap may be too wide as well as too narrow, and the levels' depths err with it. The edges' error also passes into the formation energies of charged states, and of those with a shallow or localised carrier.", "The remaining notes are on the crystal's structure and ground state.", "Another structure of this formula, one built by analogy with a form of Ca₂Pt₃O₈, in space group R-3m, lies 8 meV per atom below the crystal."], "on_the_method": {"known_error": "This sort of defect wasn't checked systematically, but donors' levels deeper than 0.1 eV were 0.4 eV from measured ones on average, and anion vacancies' 0.6 eV; formation energies were 0.5 eV off for Schottky and Frenkel pairs, nearly all in halides, and a like calculation of neutral oxygen vacancies was 0.8 eV off."}}, "run_times": {"this_property": ["Our DFT code, r²SCAN single point (13 atoms, 72 k-points): 11 s on 4 vCPUs (Intel Xeon).", "Our DFT code, HSE06 single point with band energies (13 atoms, 75 k-points, bands at 6 k-points): 98 s on 16 vCPUs (Intel Xeon).", "Our DFT code, r²SCAN single point with band energies (13 atoms, 135 k-points, bands at 4 k-points): 14 s on 4 vCPUs (Intel Xeon).", "Our DFT code, r²SCAN DFPT Γ-point phonons, permittivity and Born charges with their ground state (13 atoms, 5×5×5 k-mesh, further k-points of its own for the field's response): 51 s on 16 vCPUs (AMD EPYC).", "pydefect, finite-size charge corrections, 14 runs: 2 to 3 s each on 4 vCPUs, summing to 33 s.", "Its runs, timed or not, include those on the perfect crystal, and any on an element, but not those behind its hull of competing phases."]}}